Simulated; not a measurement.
{"formula": "LiCrW2O8", "space_group": "C2/c", "property": "band gap and magnetic moments under pressure", "method": {"name": "r²SCAN+U (U = 1 eV on Cr and 3 eV on W), from cells of slightly less and more volume with the shape and atoms relaxed, at 0 K", "program": "dft", "known_error": "In our tests of r²SCAN on nine mostly stiff crystals without moments, the gap's dE/d ln V was on average 1.0 eV from the measured one and its dE/dP 7 meV per GPa, though a soft crystal's error per GPa can be many times that, and those tests say nothing of a magnet's slopes."}, "notes": ["The slopes leave out spin–orbit coupling, which can change them.", "The remaining notes are on the crystal's structure and ground state.", "In our tests on oxides, the gap in r²SCAN with a U missed measured ones by 0.5 eV on average, and was about as often too wide as too narrow.", "r²SCAN+U can choose the wrong magnetic order, or give one to a crystal that really has none."], "structure": {"cell": {"a": 9.236, "b": 11.37, "c": 4.888, "beta": 90.41}, "sites": [["Li", "4e", 0, 0.1541, 0.25], ["Cr", "4e", 0, 0.6749, 0.25], ["W", "8f", 0.2494, 0.4086, 0.2597], ["O", "8f", 0.1183, 0.3187, 0.085], ["O", "8f", 0.1228, 0.1955, 0.6048], ["O", "8f", 0.135, 0.4399, 0.5815], ["O", "8f", 0.1465, 0.0476, 0.051]], "relaxed_in": "r²SCAN+U (U = 1 eV on Cr and 3 eV on W)", "starting_structure": "a calculated one from the Materials Project"}, "values": {"gap_slope_with_pressure_meV_per_GPa": -8.7, "gap_slope_with_log_volume_eV": 1.12, "least_direct_gap_slope_with_log_volume_eV": 1.04, "log_moment_slope_with_log_volume": 0.11, "hydrostatic_bulk_modulus_GPa": 129}, "ground_state": {"method": "r²SCAN+U", "program": "dft", "energy_above_hull_meV_per_atom": 0, "band_gap_eV": 2.66, "band_gap_with_spin_orbit_eV": 2.63, "magnetic_order": "antiferromagnetic"}, "notes_on_the_results": {"notes": ["With 2% less and more volume (steps of 0.02 in ln V), and the shape and atoms relaxed, in the same magnetic order, the pressure changes by +2.73 and −2.44 GPa, which is a bulk modulus of 129 GPa. Each 1% of volume changes a by 0.38%, b by 0.37% and c by 0.25%, and the angles too.", "The r²SCAN+U gap changes by −23 meV when squeezed and by +22 meV when stretched, so dE/d ln V is 1.12 eV and dE/dP is −8.7 meV per GPa.", "The least direct gap changes by −21 meV when squeezed and by +21 meV when stretched, so its dE/d ln V is 1.04 eV and its dE/dP is −8.1 meV per GPa.", "The integral of the spin density's size, which is 0.26 μB per atom, changes by −0.22% when squeezed and by +0.23% when stretched, so d ln m/d ln V is 0.11."]}, "run_times": {"this_property": ["r²SCAN+U relaxation in a fixed cell, 7 runs (24 atoms, 168 k-points, spin-polarised): from 75 s (5 steps) to 2.1 min (7 steps) on 16 vCPUs (AMD EPYC), summing to 12 min.", "r²SCAN+U single point with band energies, 3 runs (24 atoms, 168 k-points, bands at 40 k-points, spin-polarised): 33 to 37 s each on 16 vCPUs (AMD EPYC), summing to 1.8 min.", "Together these used 3.6 vCPU-hours."]}}